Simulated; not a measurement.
{"series": "Ir(CH2CHCHCH2)* + O* → Ir* + CH2CHCH(CH2)O*, on the clean faces of conductors", "what_changes": "the face", "about": "These values are gathered from the members' own records, and the series may have further members that aren't given here. A pair of members is compared in the methods that have both. The methods disagree on it if two put it in opposite orders, each by more than any stated margin, and it's otherwise too close to tell if one is within that margin. Signs are counted likewise. A percentage is null where the mean size is within the margin. Agreement between methods doesn't show that they're right.", "quantities": [{"quantity": "the reaction's energy, in eV", "methods_and_checks": ["Plane-wave PAW DFT. rev-vdW-DF2 made the structures and vibrations, from starts that learned potentials proposed, and r²SCAN+rVV10, optB88-vdW and RPBE are single points on those structures. optB88-vdW is close kin to rev-vdW-DF2, so their agreement shows little, and RPBE has no dispersion, so it binds large fragments too weakly. A star marks what is adsorbed. Each fragment is alone in its cell on a clean face, where a film that grows is crowded and rough. Energies are electronic, with no zero-point energy unless they say so. Against 9 binding energies of H, O and small molecules on Ru, Rh and Ir, derived from measurements, the mean absolute error was 0.33 eV (29% of the mean size) in rev-vdW-DF2, 0.49 (43%) in r²SCAN+rVV10, 0.33 (29%) in optB88-vdW and 0.29 (25%) in RPBE. In rev-vdW-DF2, all of them were too strong. RPBE's error is mostly that of NH₃ and two alkanes, which it binds too weakly or not at all. In rev-vdW-DF2, 7 differences between them of over 0.2 eV (0.61 on average) were 25% off, and 100% had the right sign. So rev-vdW-DF2 missed our pass mark (0.2 eV and 25%, with differences under 50% off and 85% right in sign). Trends between faces are barely tested. No measured case had a halogen, a precursor or a large ligand, or was on Mo or a compound. In all 26 whole reactions that were checked against tabulated enthalpies (of metal halides, carbonyls and RuO₄), all four methods put the way from the gaseous precursor to the film too far uphill, by a mean 1.6 to 1.9 eV a molecule (47% to 57% of the mean size). Their spread doesn't show this error, and how it's shared among the steps is unknown."], "members": [{"member": "Ir(100)", "rev-vdW-DF2": 0.55, "r²SCAN+rVV10": 0.57, "optB88-vdW": 0.53, "RPBE": 0.77}, {"member": "Ir(111)", "rev-vdW-DF2": 0.82, "r²SCAN+rVV10": 0.89, "optB88-vdW": 0.85, "RPBE": 1.4}], "agreement": {"margin": 0.05, "all methods but RPBE": {"on_each_member's_sign": {"agree": 2, "disagree": 0}, "on_each_pair's_order": {"agree": 1, "disagree": 0}}, "all methods": {"on_each_member's_sign": {"agree": 2, "disagree": 0}, "on_each_pair's_order": {"agree": 1, "disagree": 0}}, "r²SCAN+rVV10 against rev-vdW-DF2": {"on_each_member's_sign": {"agree": 2, "disagree": 0}, "on_each_pair's_order": {"agree": 1, "disagree": 0}, "mean_difference": 0.045, "mean_absolute_difference_as_percent_of_the_mean_size": 6.6, "mean_absolute_difference_in_changes_between_members_as_percent_of_their_mean_size": 18.5}, "optB88-vdW against rev-vdW-DF2": {"on_each_member's_sign": {"agree": 2, "disagree": 0}, "on_each_pair's_order": {"agree": 1, "disagree": 0}, "mean_difference": 0.005, "mean_absolute_difference_as_percent_of_the_mean_size": 3.6, "mean_absolute_difference_in_changes_between_members_as_percent_of_their_mean_size": 18.5}, "RPBE against rev-vdW-DF2": {"on_each_member's_sign": {"agree": 2, "disagree": 0}, "on_each_pair's_order": {"agree": 1, "disagree": 0}, "mean_difference": 0.4, "mean_absolute_difference_as_percent_of_the_mean_size": 58.4, "mean_absolute_difference_in_changes_between_members_as_percent_of_their_mean_size": 133.3}}}, {"quantity": "the barrier, as the rise from the reactants to the highest of them, the top and the products, in eV", "methods_and_checks": ["Plane-wave PAW DFT. rev-vdW-DF2 made the structures and vibrations, from starts that learned potentials proposed, and r²SCAN+rVV10, optB88-vdW and RPBE are single points on those structures. optB88-vdW is close kin to rev-vdW-DF2, so their agreement shows little, and RPBE has no dispersion, so it binds large fragments too weakly. A star marks what is adsorbed. Each fragment is alone in its cell on a clean face, where a film that grows is crowded and rough. Energies are electronic, with no zero-point energy unless they say so. Against 15 barriers of small molecules on Ru, Rh, Ir and NiAl, derived from measurements (three are those of functionals that match molecular beams, one of them RPBE), the mean absolute error was 0.41 eV (46% of the mean size) in rev-vdW-DF2, 0.50 (55%) in r²SCAN+rVV10, 0.35 (39%) in optB88-vdW and 0.16 (18%) in RPBE. On average rev-vdW-DF2 put the 7 from the gas 0.56 eV (77%) too low, the 5 splittings on the surface 0.29 eV (31%) too low and the 3 recombinations 0.28 eV (22%) too high. In rev-vdW-DF2, 29 differences between them of over 0.2 eV (0.87 on average) were 58% off, and 86% had the right sign. So rev-vdW-DF2 missed our pass mark (0.2 eV and 25%, with differences under 50% off and 85% right in sign). RPBE met it. Trends between faces are barely tested. No measured case had a halogen, a precursor or a large ligand, or was on Mo or a silicide. In all 26 whole reactions that were checked against tabulated enthalpies (of metal halides, carbonyls and RuO₄), all four methods put the way from the gaseous precursor to the film too far uphill, by a mean 1.6 to 1.9 eV a molecule (47% to 57% of the mean size). Their spread doesn't show this error, and how it's shared among the steps is unknown."], "members": [{"member": "Ir(100)", "rev-vdW-DF2": 1.75, "r²SCAN+rVV10": 1.79, "optB88-vdW": 1.74}, {"member": "Ir(111)", "r²SCAN+rVV10": 2.13, "optB88-vdW": 1.86, "RPBE": 2.28}]}]}